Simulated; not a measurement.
{"formula": "Mn2Co4GaGe", "space_group": "R-3m", "property": "electric field gradients and quadrupole couplings", "method": {"name": "r²SCAN", "program": "dft", "known_error": "In our tests on 74 crystals, none a known magnet or with a U, 83 quadrupole couplings lay typically 10% from the measured ones, but small ones can be far off, and in four salts with nearly degenerate d orbitals Fe's Mössbauer splittings were mostly 1.6 to 3 times too large."}, "notes": ["The gradients are for atoms at rest. Vzz is the tensor's principal value of largest size. A coupling is the size of eQVzz/h, for the isotope's tabulated quadrupole moment Q (Stone, IAEA, INDC(NDS)-0833, 2021). A site's number counts its element's sites in the structure's order.", "At Mn, Co1, Co2 and Ge, a coarser mesh of k-points may change the gradient by up to a quarter, or by 0.04 × 10²¹ V/m² where it is small.", "The gradients are those of the magnetic state, whose order, uneven filling of the orbitals or slight distortion can give a site a gradient or an asymmetry that the structure's symmetry forbids. Where it makes a site's atoms differ, the largest is given. An NQR line leaves out the hyperfine field of that order, which would split it.", "The remaining notes are on the crystal's structure and ground state.", "r²SCAN can give a metal moments that are too large, or that the real one lacks, and can choose the wrong order."], "structure": {"cell": {"a": 4.016, "c": 19.672}, "sites": [["Mn", "6c", 0, 0, 0.2513], ["Co", "6c", 0, 0, 0.1261], ["Co", "6c", 0, 0, 0.3762], ["Ga", "3a", 0, 0, 0], ["Ge", "3b", 0, 0, 0.5]], "relaxed_in": "r²SCAN", "starting_structure": "a calculated one from the Materials Project"}, "values": {"sites": {"Mn": {"Vzz_1e21_V_per_m2": 0.05, "asymmetry": 0.0, "isotope": "55Mn", "quadrupole_coupling_size_MHz": 0.375, "highest_NQR_line_MHz": 0.113}, "Co1": {"Vzz_1e21_V_per_m2": -0.87, "asymmetry": 0.0, "isotope": "59Co", "quadrupole_coupling_size_MHz": 8.83, "highest_NQR_line_MHz": 1.89}, "Co2": {"Vzz_1e21_V_per_m2": 0.78, "asymmetry": 0.0, "isotope": "59Co", "quadrupole_coupling_size_MHz": 7.91, "highest_NQR_line_MHz": 1.7}, "Ga": {"Vzz_1e21_V_per_m2": 0.03}, "Ge": {"Vzz_1e21_V_per_m2": -0.3, "asymmetry": 0.0, "isotope": "73Ge", "quadrupole_coupling_size_MHz": 1.41, "highest_NQR_line_MHz": 0.234}}}, "ground_state": {"method": "r²SCAN", "program": "dft", "energy_above_hull_meV_per_atom": 0, "magnetic_order": "ferromagnetic"}, "notes_on_the_results": {"notes": ["By Löwdin's projections, Ga's p orbital along the axis of Vzz holds 0.97 electrons, and the two across it 0.96 each on average. These counts move charge from anions to cations, so they compare only between sites with like neighbours, and to about 0.03 electron. In our tests an imbalance of under 0.2 electron followed the gradient poorly.", "At Ga the asymmetry comes out as 0.00, with Vzz along c (towards a neighbouring Co), and 69Ga's coupling and highest NQR line as 0.125 and 0.062 MHz. Only Vzz is given as a value, and it shows only that the gradient is near zero, since in a metal so small a one may be mostly the k-mesh's noise."]}, "run_times": {"this_property": ["r²SCAN single point with electric field gradients, 2 runs (8 atoms, spin-polarised): 45 s (2,048 k-points) and 97 s (4,000 k-points) on 16 vCPUs (AMD EPYC).", "r²SCAN single point (8 atoms, 864 k-points, spin-polarised): 99 s on 4 vCPUs (AMD EPYC).", "Together these used 44 vCPU-minutes."]}}